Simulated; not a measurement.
{"material": "amorphous Si₅₉Ba₁₈P₁₆Ge₇ oxide", "family": "silicate glasses and oxynitrides", "design": {"base": "Si", "second": "Ba", "second_percent": 18, "third": "P", "third_percent": 16, "fourth": "Ge", "fourth_percent": 7, "nitrogen": 0}, "nominal_atomic_percent": {"Ba": 6.21, "Ge": 2.41, "O": 65.52, "P": 5.52, "Si": 20.34}, "method": "One cell of this glass, which learned potentials quenched from the melt and DFT then relaxed. One cell's values scatter about the glass's. Springs kept the hot anions from pairing. So fast a quench leaves more disorder than a real glass has, and the composition may really crystallise or unmix. VASP then calculated the cells in r²SCAN+rVV10 at one k-point, without spin. A cell counts as relaxed if no force is over 0.15 eV/Å. A learned potential proposes how the ions follow a strain or a field, and directions in which it slides are pinned. That can leave one cell's modulus a fifth too high. The moduli are Voigt's averages, an upper bound. Neighbours are counted within 1.32 times the cation's usual distance to its three nearest anions, and their means are over the cations. The mean bond length averages each kind of bond's median. The formation energy is from the elements' crystals and molecules, whose runs had their own cutoff and k-meshes, with no correction. The electrons' responses are plain r²SCAN's. The spectrum is of independent electrons on a finer mesh, with the empty bands raised by HSE06's shift. Tauc's line is fitted where α is 30,000 to 200,000 per cm, and no gap is given where it ends well below the cells' lowest transitions. The index is at 633 nm, from ε∞ in a finite field, with that spectrum's dispersion.", "check_against_measurements": {"summary": "Against measurements on dense films and bulk glasses of oxides and oxynitrides, this method's mean error, and its root-mean-square error in a change, were: density 1% low and 5% (45 cases); Young's modulus 18% low and 21% (29 cases); index 1% high and 3% (34 cases); dielectric constant κ 3% low and 37% (76 cases); Tauc gap 13% low and 23% (31 cases, and 1 with no value). Over amorphous materials of all sorts, they were 1% high and 2% for 50 bond lengths, and 1% high and 13% for 53 coordination numbers. No formation energy or thermal conductivity was compared.", "properties": {"density": {"bar": "met", "least_change_taken_as_resolved": "12%"}, "Young's modulus": {"bar": "missed, with an error in a change of 21% (23% among films), against a bar of 11% and 64% for predicting no change", "least_change_taken_as_resolved": "26%"}, "refractive index": {"bar": "missed, with an error in a change of 4.1% among films, against a bar of 3.5% and 19% for predicting no change", "least_change_taken_as_resolved": "7%"}, "dielectric constant κ": {"bar": "missed, with an error in a change of 37% (45% among films), against a bar of 15% and 90% for predicting no change", "least_change_taken_as_resolved": "45%"}, "Tauc gap": {"bar": "missed, with an error in a change of 23%, against a bar of 9% and 39% for predicting no change", "least_change_taken_as_resolved": "26%"}, "mean bond length": {"bar": "missed, with an error in a change of 2.7% among films, against a bar of 2% and 22% for predicting no change", "least_change_taken_as_resolved": "4%"}, "mean coordination number": {"bar": "missed, with an error in a change of 13% (15% among films), against a bar of 10% and 69% for predicting no change", "least_change_taken_as_resolved": "17%"}}}, "atoms_in_the_cell": {"Ba": 6, "Ge": 2, "O": 65, "P": 6, "Si": 20}, "density_g_per_cm3": 3.038, "youngs_modulus_gpa": 46.728, "mean_coordination": 4.441, "mean_bond_length_angstrom": 1.909, "formation_energy_ev_per_atom": -2.83, "static_dielectric_constant": 6.167, "refractive_index": 1.552, "tauc_gap_ev": 6.4, "bulk_modulus_gpa": 32.701, "shear_modulus_gpa": 18.516, "electronic_dielectric_constant": 2.376, "hse06_gap_between_levels_at_gamma_ev": 5.099, "failures": [], "structure_from_the_learned_potential": {"cubic_cell_side_angstrom": 11.482, "positions_angstrom": {"Ba": [[5.678, 0.148, 5.755], [5.496, 3.807, 6.712], [4.554, 1.16, 1.077], [6.107, 9.398, 9.956], [1.311, 3.227, 0.103], [4.582, 8.256, 2.595]], "Ge": [[2.123, 9.873, 8.833], [9.169, 0.273, 8.088]], "O": [[9.478, 10.963, 3.726], [10.196, 8.416, 10.534], [9.109, 11.39, 6.378], [11.085, 9.876, 5.457], [7.578, 2.774, 5.55], [1.63, 1.173, 8.646], [10.494, 1.32, 8.469], [5.039, 4.963, 11.237], [2.977, 8.34, 8.752], [3.575, 4.565, 4.501], [4.009, 2.004, 5.067], [3.328, 1.92, 10.271], [4.637, 7.15, 6.905], [1.432, 3.002, 4.679], [0.403, 1.273, 6.265], [0.698, 9.939, 9.861], [4.253, 6.099, 9.225], [4.463, 9.203, 5.074], [9.537, 9.428, 1.478], [9.417, 10.494, 9.282], [10.225, 2.527, 4.616], [1.137, 7.88, 6.32], [2.443, 8.758, 1.441], [6.262, 0.98, 10.453], [1.126, 7.84, 3.432], [7.935, 11.393, 1.692], [5.961, 3.49, 1.56], [7.578, 0.93, 8.339], [3.341, 11.032, 9.351], [6.466, 7.569, 5.132], [1.885, 5.533, 2.616], [4.048, 1.465, 7.835], [6.394, 3.06, 8.912], [10.431, 3.386, 0.094], [0.615, 10.059, 2.514], [8.402, 2.326, 10.25], [0.453, 3.378, 7.955], [11.346, 5.824, 7.582], [10.823, 8.851, 7.906], [7.109, 9.19, 3.084], [2.409, 5.972, 7.43], [2.613, 5.521, 11.087], [3.082, 3.158, 2.636], [4.365, 7.418, 11.364], [1.786, 0.818, 1.313], [1.5, 10.243, 7.246], [1.109, 5.688, 5.112], [0.551, 0.805, 3.692], [10.603, 0.375, 1.529], [4.503, 5.492, 2.141], [9.67, 3.945, 6.695], [0.104, 7.921, 1.199], [6.723, 5.992, 1.332], [6.023, 9.392, 7.224], [8.132, 4.774, 11.113], [5.76, 0.024, 3.218], [10.758, 5.908, 3.208], [9.827, 4.413, 9.233], [5.72, 10.073, 1.035], [8.525, 7.059, 3.545], [8.539, 9.127, 5.296], [9.19, 6.853, 0.859], [10.054, 6.717, 5.492], [8.852, 4.743, 4.326], [7.304, 7.324, 10.519]], "P": [[5.666, 4.878, 1.192], [1.127, 8.679, 2.088], [3.188, 1.14, 9.003], [3.949, 6.111, 10.785], [7.058, 1.89, 9.565], [9.56, 6.116, 4.249]], "Si": [[9.409, 10.93, 2.094], [1.044, 6.307, 6.611], [7.865, 6.302, 0.066], [9.005, 3.39, 5.321], [0.625, 0.232, 2.176], [0.819, 6.233, 3.637], [5.374, 8.431, 6.126], [10.645, 4.406, 7.876], [3.522, 6.969, 8.042], [9.253, 3.719, 10.607], [3.278, 4.763, 2.909], [0.398, 1.777, 7.784], [7.656, 8.252, 4.285], [0.228, 1.917, 4.788], [10.669, 9.441, 9.404], [10.057, 8.171, 0.637], [6.621, 10.586, 2.259], [3.018, 2.954, 4.36], [0.364, 9.215, 6.693], [9.568, 10.356, 5.206]]}}, "structure_relaxed_by_dft": {"cubic_cell_side_angstrom": 11.464, "positions_angstrom": {"Ba": [[5.654, 0.165, 5.751], [5.461, 3.815, 6.727], [4.533, 1.155, 1.079], [6.077, 9.427, 9.962], [1.31, 3.19, 0.046], [4.602, 8.199, 2.586]], "Ge": [[2.116, 9.86, 8.832], [9.168, 0.271, 8.091]], "O": [[9.457, 10.958, 3.715], [10.195, 8.384, 10.529], [9.124, 11.392, 6.374], [11.079, 9.86, 5.432], [7.546, 2.77, 5.538], [1.696, 1.185, 8.565], [10.536, 1.257, 8.495], [5.088, 4.96, 11.21], [2.955, 8.315, 8.761], [3.548, 4.575, 4.481], [3.956, 2.028, 5.111], [3.35, 1.931, 10.233], [4.589, 7.15, 6.872], [1.387, 3.028, 4.651], [0.366, 1.299, 6.237], [0.682, 9.951, 9.853], [4.266, 6.085, 9.208], [4.461, 9.209, 5.045], [9.529, 9.39, 1.493], [9.375, 10.467, 9.292], [10.169, 2.487, 4.52], [1.138, 7.868, 6.336], [2.464, 8.753, 1.451], [6.244, 0.924, 10.411], [1.138, 7.841, 3.438], [7.92, 11.36, 1.658], [5.966, 3.463, 1.558], [7.581, 0.95, 8.315], [3.343, 11.015, 9.357], [6.456, 7.567, 5.148], [1.869, 5.535, 2.6], [4.128, 1.422, 7.834], [6.356, 3.037, 8.926], [10.412, 3.434, 0.042], [0.62, 10.041, 2.502], [8.357, 2.309, 10.259], [0.447, 3.373, 7.99], [11.308, 5.812, 7.585], [10.801, 8.872, 7.893], [7.095, 9.199, 3.097], [2.391, 5.94, 7.445], [2.658, 5.47, 11.075], [3.063, 3.142, 2.628], [4.378, 7.395, 11.346], [1.79, 0.803, 1.27], [1.51, 10.244, 7.236], [1.102, 5.688, 5.114], [0.572, 0.805, 3.663], [10.589, 0.362, 1.505], [4.495, 5.452, 2.113], [9.729, 3.883, 6.607], [0.131, 7.905, 1.206], [6.731, 5.959, 1.369], [5.989, 9.38, 7.238], [8.084, 4.786, 11.068], [5.791, 0.096, 3.224], [10.731, 5.924, 3.219], [9.698, 4.37, 9.14], [5.668, 10.065, 1.071], [8.509, 7.065, 3.555], [8.53, 9.13, 5.305], [9.219, 6.798, 0.887], [10.016, 6.689, 5.509], [8.828, 4.74, 4.303], [7.312, 7.391, 10.603]], "P": [[5.678, 4.849, 1.192], [1.148, 8.67, 2.09], [3.23, 1.132, 8.979], [3.978, 6.088, 10.766], [7.032, 1.866, 9.552], [9.532, 6.111, 4.253]], "Si": [[9.392, 10.907, 2.081], [1.03, 6.293, 6.618], [7.864, 6.302, 0.105], [8.979, 3.361, 5.263], [0.631, 0.224, 2.149], [0.817, 6.236, 3.638], [5.347, 8.432, 6.121], [10.609, 4.382, 7.844], [3.504, 6.952, 8.037], [9.199, 3.721, 10.562], [3.256, 4.752, 2.884], [0.417, 1.774, 7.765], [7.639, 8.257, 4.298], [0.2, 1.916, 4.745], [10.64, 9.428, 9.405], [10.059, 8.134, 0.652], [6.602, 10.591, 2.269], [2.98, 2.964, 4.36], [0.372, 9.215, 6.681], [9.563, 10.355, 5.197]]}}, "run_times": ["melt and quench on the learned potential PET-MAD-S 1.6 (with VASP's single points, to correct its pressure), 6 runs (99 to 102 atoms): 7,297 to 10,544 s each on 4 vCPUs (AMD EPYC).", "r²SCAN+rVV10 relaxation in VASP, 6 runs (99 to 102 atoms): 798 to 2,152 s each on 16 vCPUs (AMD EPYC, Intel Xeon).", "r²SCAN response to a field in VASP, 4 runs (99 to 100 atoms): 989 to 2,511 s each on 16 vCPUs (AMD EPYC, Intel Xeon).", "r²SCAN+rVV10 force constants in VASP, 4 runs (99 to 100 atoms): 1,245 to 1,668 s each on 16 vCPUs (AMD EPYC, Intel Xeon).", "r²SCAN+rVV10 elastic constants in VASP, 4 runs (99 to 102 atoms): 2,203 to 3,481 s each on 16 vCPUs (AMD EPYC).", "HSE06 levels in VASP, 4 runs (99 to 100 atoms): 192 to 251 s each on 16 vCPUs (AMD EPYC).", "r²SCAN optical spectrum in VASP, 4 runs (99 to 100 atoms): 532 to 972 s each on 16 vCPUs (AMD EPYC, Intel Xeon).", "r²SCAN+rVV10 elastic constants in VASP, with no result, 2 runs: 2,038 to 2,642 s each on 16 vCPUs (AMD EPYC, Intel Xeon)."]}